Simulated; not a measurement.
{"formula": "BaAl2Te4", "space_group": "P4/nbm", "property": "dielectric response", "method": {"name": "r²SCAN perturbation theory for the field, and r²SCAN+rVV10 finite displacements for the vibrations, at 0 K", "program": "dft", "known_error": "In our tests against measurements, in r²SCAN, electronic permittivities of main-group and closed-shell compounds were typically 4% too high (65 crystals), and static ones under 20 were 4% off (85, mostly measured at room temperature)."}, "notes": ["The indices and the reflectance, at normal incidence, hold well below the gap and above the vibrations, and the polarisability is by Clausius and Mossotti's relation. A single permittivity is a mean over directions, and the single index and the reflectance follow from the mean electronic permittivity. The principal indices are listed lowest first, and the birefringence is their spread.", "Tensors have x along a and y in the plane of a and b, and a Born tensor is that of the atom at its site's listed position, with a row for each direction of the field. An element's sites are numbered in the structure's order.", "The listed frequencies are harmonic, at Γ and transverse, with each degenerate set given once. Stability away from Γ wasn't calculated.", "The values leave out spin–orbit coupling.", "The remaining notes are on the crystal's structure and ground state.", "The gap in r²SCAN+rVV10 is typically 20 to 30% too narrow, by our tests.", "With spin–orbit coupling a gap in r²SCAN+rVV10 is usually too narrow, so it needn't be nearer the real one than the gap without."], "structure": {"origin_choice": 2, "cell": {"a": 8.551, "c": 6.709}, "sites": [["Ba", "2a", 0.25, 0.25, 0], ["Al", "2c", 0.75, 0.25, 0], ["Al", "2d", 0.75, 0.25, 0.5], ["Te", "8m", 0.0821, 0.9179, 0.2513]], "relaxed_in": "r²SCAN+rVV10", "starting_structure": "a measured one from the Crystallography Open Database"}, "values": {"static_permittivity": 9.27, "electronic_permittivity": 6.18, "ionic_permittivity": 3.09, "refractive_index": 2.49, "principal_refractive_indices": [2.41, 2.41, 2.632], "birefringence": 0.223, "reflectance_below_the_gap": 0.182, "electronic_polarisability_Å3_per_formula_unit": 37.1, "static_permittivity_tensor": [[8.64, 0, 0], [0, 8.64, 0], [0, 0, 10.5]], "electronic_permittivity_tensor": [[5.81, 0, 0], [0, 5.81, 0], [0, 0, 6.93]], "born_charges_e": [{"site": "Ba", "mean": 2.6, "tensor": [[3.0, 0, 0], [0, 3.0, 0], [0, 0, 1.79]]}, {"site": "Al1", "mean": 2.19, "tensor": [[1.9, 0, 0], [0, 1.9, 0], [0, 0, 2.76]]}, {"site": "Al2", "mean": 2.57, "tensor": [[1.9, 0, 0], [0, 1.9, 0], [0, 0, 3.91]]}, {"site": "Te", "mean": -1.84, "tensor": [[-1.7, 0.22, -0.21], [0.22, -1.7, 0.21], [-0.19, 0.19, -2.11]]}], "infrared_active_frequencies_cm-1": [66, 71, 77, 104, 114, 261, 286, 312, 365], "permittivity_that_each_adds": [0.39, 0.31, 0.14, 0.99, 0.01, 0.0, 0.79, 0.45, 0.01], "other_optical_frequencies_cm-1": [30, 50, 60, 61, 76, 80, 83, 86, 87, 98, 114, 124, 131, 147, 148, 261, 286, 332, 352], "highest_polar_longitudinal_frequency_cm-1": 367}, "ground_state": {"method": "r²SCAN+rVV10", "program": "dft", "energy_above_hull_meV_per_atom": 0, "magnetic_order": "none"}, "notes_on_the_results": {"notes": ["Of the 3.09 that the ions add to the mean permittivity, 0.99 comes from the vibration at 104 cm⁻¹ (kinetic energy 56% Te and 44% Ba), 0.79 from that at 286 cm⁻¹ (90% Al) and 0.45 from that at 312 cm⁻¹ (86% Al and 14% Te). The lowest vibration that adds 0.1 or more is at 66 cm⁻¹ (74% Ba and 23% Te), and adds 0.39. The polar vibrations' mean frequency, weighted by what each adds and taken over inverse squares, is 105 cm⁻¹.", "The lowest optical vibration's kinetic energy is 57% Ba and 43% Te, and the highest one's 94% Al.", "The structure's symmetry forbids piezoelectricity."]}, "run_times": {"this_property": ["r²SCAN+rVV10 finite-difference Γ-point phonons with their ground state (14 atoms, 36 k-points): 67 s on 16 vCPUs (AMD EPYC).", "r²SCAN DFPT permittivity and Born charges with their ground state (14 atoms, 36 k-points, 36-point k-mesh for the density and further k-points of its own for the field's response): 49 s on 16 vCPUs (AMD EPYC).", "Together these used 31 vCPU-minutes."]}}